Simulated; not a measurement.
{"formula": "Ca3Pd4Bi2As2", "space_group": "P-3m1", "property": "relaxed structure and formation energy", "method": {"name": "r²SCAN", "program": "our DFT code", "known_error": "On compounds other than oxides and halides in our tests, it missed measured formation enthalpies by 0.06 eV per atom and volumes by 1.6% on average. Its competing phases and elements may have used any of our builds. Put on one zero, their energies agreed within 0.13 meV per atom in nine of ten, but about one magnetic run in fifty ended in another state."}, "notes": ["A learned potential took the relaxation's first steps, and DFT finished it. No distortion of lower symmetry was looked for, except any that an order of spins or orbitals brings, so the crystal may be unstable against one.", "The values with spin–orbit coupling rest on a further run, with no atom moved. All the others leave it out. In our tests on six compounds, our DFT code and VASP differed by 0.01 eV per atom on average in the coupling's effect on the formation energy.", "The hull is built from a list of measured and predicted phases of these elements, in the same method. Most of those were relaxed by a learned potential and then loosely by DFT, which in a few left the potential's cell as it was.", "In our tests the cohesive energies of 22 transition metals missed by 0.4 eV per atom on average, and a compound carries its elements' errors in proportion.", "Without spin–orbit coupling, which lowers free atoms of Tl, Pb, Bi and Po, the cohesive energy is too high.", "The states at the Fermi level are averaged over about 0.1 eV.", "A label such as Ca1 counts that element's sites, in the structure's order.", "Our list of phases has no other structure of this formula, so none was compared."], "values": {"formation_energy_eV_per_atom": -0.778, "energy_above_hull_meV_per_atom": 76, "cohesive_energy_eV_per_atom": 3.77, "band_gap_eV": 0.0, "states_at_fermi_level_per_eV_per_atom": 0.26, "unenhanced_sommerfeld_coefficient_mJ_per_K2_per_mol_of_atoms": 0.61, "density_g_per_cm3": 7.67, "volume_Å3_per_atom": 21.92, "magnetic_order": "none", "formation_energy_with_spin_orbit_eV_per_atom": -0.766, "band_gap_with_spin_orbit_eV": 0.0, "states_at_fermi_level_with_spin_orbit_per_eV_per_atom": 0.34, "dimensions_of_bonding": 3, "is_polar": false, "nearest_neighbours_Å": {"Pd–As": 2.65, "Pd–Bi": 2.76, "Ca–Pd": 2.98}, "neighbours": {"Ca1": "6 Pd at 3.19 Å, 6 As at 3.34 Å and 2 Ca at 3.44 Å [CaAs₆ octahedron, angles 86 to 94°]", "Ca2": "6 Pd (3 at 2.98 and 3 at 3.11 Å), 3 As at 2.99 Å, 3 Bi at 3.43 Å and 1 Ca at 3.44 Å", "Pd1": "3 As at 2.65 Å and 6 Ca (3 at 3.11 and 3 at 3.19 Å) [PdAs₃ trigonal plane]", "Pd2": "4 Bi (3 at 2.76 and 1 at 2.86 Å), 1 As at 2.79 Å and 3 Ca at 2.98 Å", "Bi": "4 Pd (3 at 2.76 and 1 at 2.86 Å), 3 Bi at 3.35 Å and 3 Ca at 3.43 Å", "As": "4 Pd (3 at 2.65 and 1 at 2.79 Å) and 6 Ca (3 at 2.99 and 3 at 3.34 Å)"}, "lowest_mixture_of_other_formulas": [{"formula": "CaPdAs", "space_group": "P-6m2", "share_of_atoms": 0.545, "formation_energy_eV_per_atom": -1.058, "structure_is_by_analogy": true}, {"formula": "CaPdBi", "space_group": "Pnma", "share_of_atoms": 0.273, "formation_energy_eV_per_atom": -0.82, "structure_is_from": "the Materials Project"}, {"formula": "PdBi", "space_group": "P6_3/mmc", "share_of_atoms": 0.182, "formation_energy_eV_per_atom": -0.298, "structure_is_from": "the Materials Project"}], "energy_above_that_mixture_meV_per_atom": 76}, "structure": {"cell": {"a": 4.572, "c": 13.316}, "sites": [["Ca", "1a", 0, 0, 0], ["Ca", "2c", 0, 0, 0.2583], ["Pd", "2d", "1/3", "2/3", 0.1342], ["Pd", "2d", "1/3", "2/3", 0.6373], ["Bi", "2d", "1/3", "2/3", 0.4223], ["As", "2d", "1/3", "2/3", 0.8467]], "relaxed_in": "r²SCAN", "before_relaxation": {"source": "a calculated one from the Alexandria database", "space_group": "P-3m1", "cell": {"a": 4.601, "c": 13.433}, "sites": [["Ca", "1a", 0, 0, 0], ["Ca", "2c", 0, 0, 0.2579], ["Pd", "2d", "1/3", "2/3", 0.1344], ["Pd", "2d", "1/3", "2/3", 0.6401], ["Bi", "2d", "1/3", "2/3", 0.423], ["As", "2d", "1/3", "2/3", 0.8477]]}}, "notes_on_the_results": {"notes": ["Through its 6 As, Ca1 shares faces with 2 Ca, edges with 6 Ca and 6 Pd, and corners with 12 Ca (Ca–As–Ca 129°) and 12 Pd. Through its 3 As, Ca2 shares a face with 1 Ca, edges with 3 Pd, and corners with 12 Ca (Ca–As–Ca 100 to 129°) and 6 Pd. Through its 3 As, Pd1 shares edges with 6 Ca, and corners with 6 Ca and 9 Pd (Pd–As–Pd 96 to 119°). Through its 1 As, Pd2 shares corners with 6 Ca and 3 Pd (Pd–As–Pd 96°). That count leaves out Bi.", "The formation energy is relative to fcc Ca, fcc Pd (ferromagnetic in r²SCAN, unlike the real metal; the moments lower that metal by about 10 meV per Pd atom), rhombohedral Bi and black As (not its usual form).", "No lower state came from starting with parallel spins."]}, "run_times": {"relaxation_and_ground_state": ["The learned potential PET-MAD, first guess at the structure, which DFT may not use (11 atoms): 13 s on 4 vCPUs (AMD EPYC).", "Our DFT code, r²SCAN single point, 5 runs (11 atoms): from 12 s (144 k-points, light settings) to 35 s (484 k-points) on 4 vCPUs (Intel Xeon), summing to 1.7 min.", "Our DFT code, r²SCAN relaxation (11 atoms, 192 k-points, 6 steps): 14 s on 16 vCPUs (Intel Xeon).", "Our DFT code, r²SCAN single point with band energies (11 atoms, 225 k-points, bands at 127 k-points): 8 s on 16 vCPUs (AMD EPYC).", "Our DFT code, r²SCAN single point with density of states (11 atoms, 144 k-points, 1,152-point k-mesh for the density of states): 24 s on 16 vCPUs (Intel Xeon).", "Our DFT code, r²SCAN+SOC single point with density of states (11 atoms, 144 k-points, 1,152-point k-mesh for the density of states): 44 s on 16 vCPUs (Intel Xeon).", "Together these used 32 vCPU-minutes."]}}